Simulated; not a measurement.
{"formula": "Ra2AcIrO6", "space_group": "R-3", "property": "magnetic ground state among collinear orders", "method": {"name": "r²SCAN", "program": "dft", "known_error": "On oxides and halides that come out as metals without a U in our tests, it told rightly whether a magnet has a net moment or is an antiferromagnet in 25 of 44, and gave moments to 32 of 38 that have no magnetic order."}, "notes": ["The moments are spins alone, and a site's is that within a sphere whose radius is about 0.4 of its atom's shortest bond. That holds only a third to three quarters of a 4d or 5d ion's spin.", "The values with spin–orbit coupling rest on a further run, with no atom moved and the spins started along c. All the others leave it out.", "Nearly all the compounds of Ra from which the hull is built are copies of like elements' compounds, so a missing competing phase is likelier than usual.", "Without a U, r²SCAN can turn an insulating oxide or halide with moments into a metal.", "The magnetic orders were compared without spin–orbit coupling, which is strong on Ir, and can change which is lowest.", "r²SCAN can give a metal moments that are too large, or that the real one lacks, and can choose the wrong order."], "caution": "Some of these results are doubtful; see the notes after them.", "values": {"magnetic_order": "ferromagnetic", "kind_of_order_is_decided_in_this_method": true, "net_moment_μB_per_formula_unit": 2.0, "magnetisation_T": 0.14, "site_moments_μB": {"Ir": 0.88, "O": 0.11}, "spin_polarisation_at_fermi_level_percent": -100, "whole_band_gap_of_the_insulating_spin_eV": 3.46, "with_spin_orbit": {"sizes_of_spin_moments_μB": {"Ir": 0.78}, "net_spin_moment_μB_per_formula_unit": 1.78}, "without_it_on_the_same_k_points": {"sizes_of_spin_moments_μB": {"Ir": 0.88}, "net_spin_moment_μB_per_formula_unit": 2.0}, "list_of_orders": [{"order": "parallel spins", "energy_meV_per_magnetic_atom": 0}, {"order": "spins opposed in 1/6 of the Ir–Ir pairs at 6.18 Å", "energy_meV_per_magnetic_atom": 11.0}, {"order": "spins opposed in 1/3 of the Ir–Ir pairs at 6.18 Å", "energy_meV_per_magnetic_atom": 24}, {"order": "spins opposed in all of the Ir–Ir pairs at 6.18 Å", "energy_meV_per_magnetic_atom": 33}]}, "structure": {"cell": {"a": 6.223, "c": 15.092}, "sites": [["Ra", "6c", 0, 0, 0.2511], ["Ac", "3a", 0, 0, 0], ["Ir", "3b", 0, 0, 0.5], ["O", "18f", 0.0346, 0.4963, 0.2415]], "relaxed_in": "r²SCAN", "starting_structure": "a guess, made by putting other elements into another crystal's structure, with its cell estimated from like compounds, by learned potentials and a fit to DFT's volumes"}, "ground_state": {"method": "r²SCAN", "program": "dft", "energy_above_hull_meV_per_atom": 0}, "notes_on_the_results": {"notes": ["By their coarse meshes of k-points, the list's energies can be several meV off.", "The polarisation is averaged over about 0.1 eV, and is negative since it favours the minority spin.", "This is the lowest state found from eight collinear starts. The list's distances and energies, per Ir, are from rougher runs with fewer k-points, on the structure relaxed from parallel spins. With the two compared states relaxed and with the full k-points, the best other state of short period (spins opposed in 1/3 of the pairs at 6.18 Å) lies 23 meV per Ir higher. An order that turns over less often, as with two layers up and two down, or unevenly, as with one spin in four, lies closer to parallel spins, at +11.5 meV per Ir with the full k-points, but isn't counted as the best other state. The list leaves out further states, from +35 up.", "The Ir ions lie on a symmetry axis and, by a rough count from the net moment, may have their d level partly filled. Uniform strains that split it led to no clearly lower state, but no run started from a Jahn–Teller distortion that alternates from ion to ion. So r²SCAN could have missed a gap that needs such a distortion, or an order of the orbitals or charges.", "It is a half-metal, with its gap in the majority spin.", "Spin–orbit coupling takes the ground state's density of states at the Fermi level from 0.27 to 0.14 per eV per atom.", "By the formula's charges, its Ir has four 5d electrons, and in an octahedron spin–orbit coupling usually leaves such an ion with no moment (J = 0). So the real crystal may well have no moments on Ir, and no order of them. In our tests K₂OsBr₆ and Ba₂YIrO₆ kept their moments even with the coupling, though both are really non-magnetic (Warzanowski et al., doi:10.1103/PhysRevB.108.125120, 2023; and Hammerath et al., arXiv:1707.06027, 2017)."]}}